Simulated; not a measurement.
{"formula": "NaAcPo2", "space_group": "R-3m", "property": "relaxed structure and formation energy", "method": {"name": "r²SCAN+rVV10", "program": "our DFT code", "known_error": "On compounds with a large volume per atom in our tests, it missed measured formation enthalpies by 0.06 eV per atom and volumes by 1.7% on average."}, "notes": ["The values with spin–orbit coupling rest on a further run, with no atom moved. All the others leave it out. In our tests on six compounds, our DFT code and VASP differed by 0.01 eV per atom on average in the coupling's effect on the formation energy.", "The hull is built from a list of measured and predicted phases of these elements, in the same method. Most of those were relaxed by a learned potential and then loosely by DFT, which in a few left the potential's cell as it was.", "Without spin–orbit coupling, which lowers free atoms of Tl, Pb, Bi and Po, the cohesive energy is too high.", "The density takes Po's mass number as 209.", "The formation energy is relative to bcc Na, fcc Ac and simple cubic Po.", "Nearly all the compounds of Po from which the hull is built are copies of like elements' compounds, so a missing competing phase is likelier than usual.", "Without spin–orbit coupling, the gap in r²SCAN+rVV10 of a compound of Pb, Bi or Po can be far wider than the real one, as it is in PbTe and Bi₂Te₃.", "With spin–orbit coupling a gap in r²SCAN+rVV10 is usually too narrow, so it needn't be nearer the real one than the gap without."], "caution": "Some of these results are doubtful; see the notes after them.", "structure": {"cell": {"a": 4.834, "c": 22.855}, "sites": [["Na", "3a", 0, 0, 0], ["Ac", "3b", 0, 0, 0.5], ["Po", "6c", 0, 0, 0.2521]], "relaxed_in": "r²SCAN+rVV10", "before_relaxation": {"source": "a guess, made by putting other elements into a structure that learned potentials had estimated from like compounds, and scaling its cell", "space_group": "R-3m", "cell": {"a": 4.683, "c": 27.444}, "sites": [["Na", "3a", 0, 0, 0], ["Ac", "3b", 0, 0, 0.5], ["Po", "6c", 0, 0, 0.231]]}}, "values": {"formation_energy_eV_per_atom": -1.391, "energy_above_hull_meV_per_atom": 0, "cohesive_energy_eV_per_atom": 3.86, "band_gap_eV": 1.68, "gap_is_direct": false, "least_direct_gap_eV": 2.28, "density_g_per_cm3": 7.19, "volume_Å3_per_atom": 38.55, "magnetic_order": "none", "formation_energy_with_spin_orbit_eV_per_atom": -1.297, "band_gap_with_spin_orbit_eV": 1.03, "least_direct_gap_with_spin_orbit_eV": 1.62, "dimensions_of_bonding": 3, "is_polar": false, "nearest_neighbours_Å": {"Na–Po": 3.35, "Ac–Po": 3.41}, "neighbours": {"Na": "6 Po at 3.35 Å [octahedron]", "Ac": "6 Po at 3.41 Å [octahedron]", "Po": "3 Na at 3.35 Å and 3 Ac at 3.41 Å"}, "lowest_mixture_of_other_formulas": [{"formula": "NaAc5Po8", "space_group": "I-4", "share_of_atoms": 0.7, "formation_energy_eV_per_atom": -1.558, "structure_is_by_analogy": true}, {"formula": "Na2Po", "space_group": "Fm-3m", "share_of_atoms": 0.3, "formation_energy_eV_per_atom": -0.943, "structure_is_by_analogy": true}], "energy_above_that_mixture_meV_per_atom": -17}, "notes_on_the_results": {"notes": ["DFT reaches this structure both by itself and after a learned potential has taken the relaxation's first steps. No distortion of lower symmetry was looked for, except any that an order of spins or orbitals brings, so the crystal may be unstable against one.", "The crystal's relaxation moved far from the starting structure.", "Another structure of this formula, one built by analogy with a form of NaPrTe₂, in space group Fd-3m, lies 3 meV per atom above the crystal, which counts as a tie, and its volume is about 2% larger.", "The relaxed crystal is itself among the listed phases, one built by analogy with a form of NaSmTe₂.", "Polonium and actinium have no stable isotopes, so this crystal is radioactive.", "No moments survive from a start with parallel spins.", "The band gap is indirect, from Γ to the zone-boundary point k = (0, 0.5, 1). The least direct gap lies at Γ. Here k is in the reciprocal axes of the conventional cell."]}, "run_times": {"relaxation_and_ground_state": ["The learned potential PET-MAD, first guess at the structure, which DFT may not use (4 atoms): 11 s on 4 vCPUs (Intel Xeon).", "Our DFT code, r²SCAN+rVV10 single point, 3 runs (4 atoms): from 8 s (49 k-points) to 23 s (50 k-points, spin-polarised) on 4 vCPUs, summing to 52 s.", "Our DFT code, r²SCAN+rVV10 relaxation, 4 runs (4 atoms): from 16 s (49 k-points, 2 steps) to 65 s (64 k-points, 11 steps) on 4 vCPUs, summing to 3.0 min.", "Our DFT code, r²SCAN+rVV10 single point with band energies, 4 runs (4 atoms, 64 k-points): from 11 s (bands at 13 k-points) to 15 s (bands at 48 k-points) on 4 vCPUs (Intel Xeon), summing to 49 s.", "Our DFT code, r²SCAN+rVV10+SOC single point with band energies (4 atoms, 49 k-points, bands at 10 k-points): 38 s on 4 vCPUs (Intel Xeon).", "Our DFT code, r²SCAN+rVV10+SOC single point with band energies (4 atoms, 49 k-points, with a search for the band edges over many further k-points): 46 s on 16 vCPUs (AMD EPYC).", "Together these used 34 vCPU-minutes."]}}